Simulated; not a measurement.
{"material": "amorphous SiO₂/largely crystalline HfO₂ with an oxide layer of 50% Nb and 50% Tb", "family": "dipole layers between amorphous silica and largely crystalline hafnia", "design": {"dopant": "Nb", "codopant": "Tb", "share": 50}, "added_cations_1e14_per_cm2": {"Nb": 3.63, "Tb": 3.63}, "method": "Learned potentials made this structure. NEP89 quenched the two films, and PET-MAD relaxed them, and then, with every mass set to 25 u, melted the middle of the stack at 5000 K, held it at 3200 K for 4.5 ps, cooled it to 1400 K in 9 ps and then to 100 K, and relaxed it. r²SCAN in our DFT code at 500 eV (PAW, Γ point, dipole correction) then relaxed it for up to 12 steps, towards 0.12 eV/Å. Atoms tagged 0 stayed where the potentials put them, and those tagged 2 moved as one body. The undoped stacks' and crystalline oxides' values were calculated beforehand in our DFT code, with the same PAW files. A threshold shift is the vacuum step of a blank, which is the same stack with a layer of HfO₂, less this stack's. The learned potential is poor for open 4f shells, so it melted Y in place of Tb, and only the DFT relaxation tells the two apart. There Tb is trivalent, with its 4f electrons held in the core, so their levels are left out of the gap.", "check_against_measurements": "This method missed its check: for six elements, differences between mean shifts were 0.32 V off, where 0.25 was allowed and predicting no change gives 0.44. That supports a large change's direction, and not its size. The other quantities are unchecked. No measured shift was compared for Nb. No measured shift was compared for Tb.", "limits": "There is no silicon channel, gate metal or fixed charge, and the layer was put at the interface by hand. The potentials have no explicit long-range electrostatics. PET-MAD's energies favour large dipoles more than r²SCAN's do, so it probably exaggerates differences between layers. The slab's free faces can set its gap. The melt's height is fixed by an assumed volume for each oxide, which the added thickness mostly repeats.", "note": "This is one small glass. Its step scatters from glass to glass by 0.6 to 1.2 V, depending on the layer, so only the mean of many is a prediction. A state's shares are as our DFT code divides it among the atoms, and another division would give other shares.", "caution": "Some of these results are doubtful; see the notes after them.", "zero_of_the_shifts": "The blank only adds HfO₂ to HfO₂, which should shift nothing, yet its vacuum step lies 0.26 ± 0.05 V from that of the stack with no layer, for an unknown cause. So the zero of these shifts is unsure by about that much, and those from the blank were mostly more negative than the measured ones. This layer's mean shift is negative from the blank and positive from the stack with no layer, so the calculation doesn't show which way it moves a threshold.", "threshold_shift_of_all_cells_V": {"mean": -0.138, "standard_error": 0.072, "cells": 128, "mean_from_the_stack_with_no_layer": 0.127}, "r2SCAN": {"vacuum_step_hafnia_less_silica_eV": -2.16, "slab_gap_eV": 3.42, "highest_filled_state_shares": {"Si": 0.01, "O": 0.94, "Hf": 0.03, "Tb": 0.01, "Nb": 0.02}, "lowest_empty_state_shares": {"Si": 0.0, "O": 0.34, "Hf": 0.08, "Tb": 0.01, "Nb": 0.57}, "threshold_shift_V": 0.768, "largest_force_left_eV_per_angstrom": 0.099, "dopants": {"Nb": {"effective_coordination_number": 4.71, "oxygen_bond_angstrom": 1.929, "share_of_its_oxygens_on_Si": 0.0, "share_of_its_oxygens_on_Hf": 0.8}, "Tb": {"effective_coordination_number": 5.37, "oxygen_bond_angstrom": 2.277, "share_of_its_oxygens_on_Si": 0.24, "share_of_its_oxygens_on_Hf": 0.67}}, "Si_O_Si_bridges": 47, "oxygens_on_one_Si": 3, "O_O_bonds": 0}, "structure_from_the_learned_potentials": {"cell_angstrom": [10.5, 10.5, 29.0], "elements": "Si O O O O O O O O O Si Si O Si O O O O O Si O O Si Si Si O O Si O O O O O Si Si Si Si O O O Si O Si O O Si O Si O O O O O O O Si Si O O Si O Si Si O O Si O O O O O Si Hf Hf O Hf Hf O O O Hf O Hf O O O O O O O O O O O Hf Hf O O O O O O O O O O O Hf O O O Hf O Hf Hf O Hf O O Hf O Hf Hf O O Hf O O Hf O O Hf Hf O Hf O O O Hf O Hf O O Hf O Tb O O Nb O O O Nb O Tb O O Nb O O Nb Tb O O O O Tb O", "tags": "010010000000111110100001100110100011110101010110101010110010011000011110111212122212222222211122112221121221121212111212122211122111212111121221111111111111111111111111", "positions_angstrom": [[1.001, 0.464, 6.072], [0.785, 9.29, 9.826], [0.733, 9.462, 5.445], [10.414, 1.648, 5.73], [2.82, 8.844, 11.524], [9.079, 9.995, 8.409], [3.467, 5.588, 7.284], [7.79, 6.24, 5.084], [2.524, 7.428, 5.459], [0.857, 7.606, 7.397], [3.625, 1.691, 6.536], [9.263, 5.832, 5.666], [8.164, 0.904, 12.432], [4.244, 9.625, 11.68], [5.94, 2.177, 11.988], [8.023, 3.658, 12.079], [7.24, 6.57, 11.483], [1.061, 4.887, 7.633], [0.772, 10.417, 12.185], [0.24, 6.236, 8.026], [2.949, 3.075, 7.022], [9.174, 3.035, 7.763], [0.988, 7.881, 5.794], [7.705, 5.039, 11.068], [2.397, 3.831, 10.988], [4.939, 6.402, 5.136], [7.831, 2.153, 5.706], [0.481, 1.451, 11.576], [0.185, 6.385, 9.614], [4.55, 7.909, 7.216], [4.889, 2.276, 9.623], [6.599, 3.22, 7.763], [0.977, 0.293, 7.678], [2.572, 4.368, 7.896], [7.56, 2.109, 11.619], [0.039, 10.46, 8.982], [0.305, 6.162, 11.205], [7.453, 8.957, 10.247], [10.41, 6.859, 5.074], [5.413, 8.477, 11.889], [3.802, 6.824, 6.251], [7.741, 2.263, 9.982], [9.294, 2.764, 6.14], [8.233, 4.764, 9.528], [5.089, 1.95, 5.868], [6.431, 7.806, 10.82], [2.812, 4.148, 9.46], [7.906, 3.385, 8.741], [3.824, 3.582, 11.769], [3.947, 0.714, 7.769], [4.148, 0.191, 12.863], [9.305, 6.053, 7.291], [10.328, 1.158, 10.088], [6.349, 5.993, 7.246], [1.521, 5.087, 11.501], [5.184, 3.183, 10.935], [7.565, 9.588, 8.74], [6.233, 4.165, 5.309], [0.568, 7.634, 11.868], [6.339, 5.727, 5.639], [6.504, 0.295, 8.514], [4.995, 0.753, 9.023], [1.24, 9.038, 11.364], [2.498, 0.951, 5.624], [7.126, 8.416, 7.721], [6.422, 2.822, 6.176], [9.533, 4.225, 5.414], [9.452, 5.461, 11.76], [5.62, 7.227, 9.529], [1.758, 2.363, 11.147], [4.542, 10.255, 10.195], [5.906, 7.376, 7.951], [1.977, 2.606, 19.794], [8.834, 3.097, 19.796], [8.702, 4.67, 18.36], [8.853, 7.033, 23.497], [5.436, 8.218, 19.752], [1.85, 8.287, 21.913], [3.527, 8.964, 20.002], [1.853, 0.313, 22.108], [3.602, 9.7, 22.397], [5.352, 8.288, 21.915], [9.385, 4.294, 13.66], [0.105, 5.883, 23.921], [3.602, 3.076, 23.868], [8.852, 5.561, 22.111], [0.102, 8.323, 23.87], [5.351, 3.037, 21.912], [7.098, 3.075, 23.867], [7.102, 8.326, 23.872], [3.604, 0.636, 23.921], [10.274, 1.585, 19.974], [4.966, 6.495, 18.92], [7.899, 5.335, 14.242], [3.602, 4.448, 22.396], [0.102, 9.698, 22.399], [0.551, 3.08, 18.137], [5.798, 3.16, 15.054], [0.103, 3.075, 23.866], [7.101, 0.636, 23.926], [1.853, 3.038, 21.912], [1.745, 0.875, 18.583], [5.596, 9.517, 18.242], [3.603, 5.886, 23.924], [7.141, 9.502, 20.284], [8.851, 8.288, 21.915], [5.354, 0.312, 22.107], [7.276, 2.404, 16.184], [3.143, 3.038, 18.018], [5.351, 5.562, 22.108], [1.98, 7.32, 15.265], [7.102, 9.698, 22.401], [1.711, 4.808, 16.821], [1.854, 7.033, 23.495], [5.34, 2.819, 19.789], [8.862, 2.835, 15.043], [7.161, 0.343, 18.648], [8.851, 0.311, 22.112], [7.497, 0.616, 15.693], [5.353, 1.783, 23.495], [5.792, 1.633, 17.877], [8.852, 1.784, 23.496], [5.352, 7.033, 23.497], [7.101, 5.887, 23.921], [3.81, 1.494, 19.98], [1.859, 2.608, 16.468], [7.065, 4.258, 20.283], [0.103, 0.636, 23.922], [1.853, 1.785, 23.495], [2.108, 6.25, 18.927], [0.188, 9.407, 20.308], [1.664, 8.095, 19.693], [7.101, 4.449, 22.396], [0.127, 4.243, 20.26], [0.103, 4.449, 22.396], [3.568, 4.116, 20.223], [4.049, 5.549, 16.221], [0.616, 5.168, 14.198], [8.973, 8.362, 19.845], [1.855, 5.563, 22.105], [0.26, 5.27, 18.311], [3.598, 8.327, 23.867], [8.851, 3.037, 21.913], [3.599, 5.096, 18.082], [10.121, 6.675, 16.919], [5.828, 5.394, 14.809], [10.342, 2.258, 12.826], [1.326, 8.89, 17.801], [0.583, 8.077, 16.204], [3.268, 1.184, 16.003], [10.31, 6.947, 19.57], [2.538, 3.367, 14.73], [10.366, 0.82, 18.19], [7.355, 7.123, 19.488], [9.326, 0.702, 14.294], [9.004, 9.834, 18.324], [6.833, 6.052, 16.745], [2.428, 5.411, 14.841], [6.085, 4.486, 10.748], [0.277, 1.202, 16.36], [6.909, 5.545, 18.447], [4.175, 1.956, 14.04], [3.812, 5.621, 13.699], [5.57, 4.156, 18.208], [7.107, 1.708, 20.105], [8.558, 1.896, 17.994], [3.863, 0.43, 17.968], [10.135, 9.222, 15.164]]}, "structure_after_r2SCAN": {"cell_angstrom": [10.5, 10.5, 29.0], "elements": "Si O O O O O O O O O Si Si O Si O O O O O Si O O Si Si Si O O Si O O O O O Si Si Si Si O O O Si O Si O O Si O Si O O O O O O O Si Si O O Si O Si Si O O Si O O O O O Si Hf Hf O Hf Hf O O O Hf O Hf O O O O O O O O O O O Hf Hf O O O O O O O O O O O Hf O O O Hf O Hf Hf O Hf O O Hf O Hf Hf O O Hf O O Hf O O Hf Hf O Hf O O O Hf O Hf O O Hf O Tb O O Nb O O O Nb O Tb O O Nb O O Nb Tb O O O O Tb O", "tags": "010010000000111110100001100110100011110101010110101010110010011000011110111212122212222222211122112221121221121212111212122211122111212111121221111111111111111111111111", "positions_angstrom": [[1.001, 0.464, 6.072], [0.778, 9.274, 9.805], [0.733, 9.462, 5.445], [10.414, 1.648, 5.73], [2.834, 8.816, 11.471], [9.079, 9.995, 8.409], [3.467, 5.588, 7.284], [7.79, 6.24, 5.084], [2.524, 7.428, 5.459], [0.857, 7.606, 7.397], [3.625, 1.691, 6.536], [9.263, 5.832, 5.666], [8.149, 0.924, 12.39], [4.248, 9.602, 11.645], [5.951, 2.198, 11.911], [8.024, 3.682, 12.045], [7.202, 6.557, 11.531], [1.061, 4.887, 7.633], [0.815, 10.426, 12.137], [0.24, 6.236, 8.026], [2.949, 3.075, 7.022], [9.174, 3.035, 7.763], [0.988, 7.881, 5.794], [7.72, 5.055, 11.04], [2.413, 3.815, 10.951], [4.939, 6.402, 5.136], [7.831, 2.153, 5.706], [0.517, 1.445, 11.52], [0.196, 6.423, 9.598], [4.55, 7.909, 7.216], [4.889, 2.272, 9.574], [6.599, 3.22, 7.763], [0.977, 0.293, 7.678], [2.572, 4.368, 7.896], [7.576, 2.138, 11.579], [0.041, 10.449, 8.965], [0.326, 6.172, 11.17], [7.46, 8.945, 10.248], [10.41, 6.859, 5.074], [5.415, 8.458, 11.89], [3.802, 6.824, 6.251], [7.758, 2.265, 9.956], [9.294, 2.764, 6.14], [8.218, 4.782, 9.499], [5.089, 1.95, 5.868], [6.433, 7.803, 10.814], [2.859, 4.152, 9.447], [7.906, 3.385, 8.741], [3.85, 3.566, 11.719], [3.947, 0.714, 7.769], [4.165, 0.171, 12.809], [9.305, 6.053, 7.291], [10.34, 1.161, 10.053], [6.349, 5.993, 7.246], [1.507, 5.052, 11.442], [5.198, 3.202, 10.846], [7.565, 9.588, 8.74], [6.233, 4.165, 5.309], [0.594, 7.626, 11.854], [6.339, 5.727, 5.639], [6.504, 0.295, 8.514], [4.997, 0.738, 9.004], [1.255, 9.033, 11.334], [2.498, 0.951, 5.624], [7.126, 8.416, 7.721], [6.422, 2.822, 6.176], [9.533, 4.225, 5.414], [9.446, 5.486, 11.662], [5.632, 7.214, 9.531], [1.81, 2.334, 11.092], [4.562, 10.231, 10.171], [5.906, 7.376, 7.951], [2.194, 2.777, 19.358], [9.031, 3.254, 19.315], [8.888, 4.803, 17.823], [9.061, 7.252, 23.001], [5.666, 8.371, 19.261], [2.057, 8.506, 21.417], [3.75, 9.163, 19.478], [2.06, 0.532, 21.612], [3.81, 9.918, 21.9], [5.559, 8.506, 21.419], [9.492, 4.362, 13.541], [0.313, 6.102, 23.425], [3.809, 3.295, 23.372], [9.06, 5.78, 21.615], [0.31, 8.542, 23.374], [5.558, 3.256, 21.415], [7.306, 3.294, 23.371], [7.309, 8.544, 23.376], [3.811, 0.855, 23.425], [10.529, 1.803, 19.6], [5.206, 6.605, 18.495], [8.061, 5.455, 14.095], [3.81, 4.667, 21.9], [0.31, 9.917, 21.903], [0.752, 3.277, 17.734], [5.917, 3.403, 14.69], [0.31, 3.294, 23.37], [7.309, 0.855, 23.43], [2.06, 3.257, 21.416], [1.957, 1.054, 18.206], [5.809, 9.602, 17.716], [3.81, 6.104, 23.428], [7.342, 9.689, 19.77], [9.059, 8.506, 21.419], [5.562, 0.531, 21.611], [7.242, 2.758, 15.986], [3.358, 3.228, 17.587], [5.559, 5.781, 21.612], [2.116, 7.522, 14.856], [7.309, 9.917, 21.905], [1.919, 5.005, 16.456], [2.061, 7.252, 22.999], [5.559, 2.976, 19.302], [8.909, 2.965, 14.925], [7.343, 0.479, 18.039], [9.059, 0.53, 21.616], [7.48, 0.851, 15.735], [5.56, 2.002, 22.999], [5.858, 1.788, 17.521], [9.06, 2.002, 23.0], [5.559, 7.252, 23.001], [7.308, 6.105, 23.425], [3.996, 1.686, 19.579], [2.018, 2.758, 16.095], [7.261, 4.462, 19.791], [0.31, 0.855, 23.426], [2.061, 2.004, 22.999], [2.345, 6.471, 18.473], [0.376, 9.658, 19.784], [1.871, 8.29, 19.228], [7.308, 4.668, 21.9], [0.296, 4.484, 19.796], [0.311, 4.668, 21.9], [3.809, 4.338, 19.734], [4.224, 5.747, 15.774], [0.696, 5.293, 14.007], [9.17, 8.54, 19.362], [2.062, 5.782, 21.609], [0.462, 5.452, 17.894], [3.806, 8.545, 23.371], [9.059, 3.256, 21.417], [3.804, 5.268, 17.651], [10.272, 6.88, 16.564], [5.941, 5.677, 14.31], [10.367, 2.295, 12.734], [1.494, 9.126, 17.372], [0.72, 8.26, 15.814], [3.386, 1.328, 15.66], [10.546, 7.148, 19.171], [2.676, 3.542, 14.376], [10.577, 0.91, 17.867], [7.579, 7.301, 19.003], [9.31, 0.808, 14.246], [9.194, 9.934, 17.812], [6.936, 6.36, 16.287], [2.56, 5.603, 14.484], [6.086, 4.512, 10.714], [0.453, 1.293, 16.037], [7.137, 5.746, 17.932], [4.299, 2.09, 13.74], [3.856, 5.837, 13.257], [5.892, 4.261, 17.611], [7.307, 1.878, 19.584], [8.827, 2.023, 17.633], [4.009, 0.494, 17.592], [10.153, 9.314, 14.823]]}, "notes_on_the_results": {"known_limit": "Where our DFT code holds a lanthanide's 4f shell in the core, it uses pslibrary's PAW files with an added f projector. That projector was set by agreement with VASP, so a repeat in VASP isn't wholly independent. "}, "run_times": ["melt and quench of 2 cells with the learned potential PET-MAD, 64 runs (168 atoms): 2,110 to 5,756 s each on 4 vCPUs (AMD EPYC, Intel Xeon).", "r²SCAN relaxation in our DFT code, 128 runs (168 atoms): 141 to 1,227 s each on 16 vCPUs (AMD EPYC, Intel Xeon).", "HSE06 single point in our DFT code, 4 runs (168 atoms): 643 to 1,823 s each on 16 vCPUs (AMD EPYC, Intel Xeon)."]}